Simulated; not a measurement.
{"capacitor": "A film of tetragonal (P4mm) PbTiO₃ (001), 17 cation planes thick, ending in TiO₂, at the polar bulk's lattice, between Rh(001) electrodes", "model": "It's a periodic stack at 0 K, which starts as one domain with abrupt, coherent interfaces, though the search may move their outermost anions. One slab of the electrode joins the film's top to the next image's bottom, which shorts the capacitor. The cell's area is 15.0 Å², each plane has 1 of the film's cations, and the electrodes are strained onto it. All but three planes at each face of the film move sideways as one, so in its middle the octahedra can't tilt, nor the film polarise in its plane. Each electrode is centred on the fourfold axis of a simple perovskite's cell, and the stack is held to whatever symmetry it has.", "method": "Plane-wave PAW DFT in VASP 6.6.1 at 520 eV, with 6 irreducible k-points, Gaussian smearing of 0.15 eV and no spin. For each face the learned potential PET-MAD proposed structures, from the registries that keep a simple perovskite's fourfold axis, at one orientation of the electrode. The whole stack's atoms and its third cell vector were then relaxed in r²SCAN+rVV10, with PET-MAD proposing the steps. Every other method is a single point on that structure. A barrier is the distance from the Fermi level to the film's band edge, extrapolated to its outermost cations along the straight line of the electrostatic potential at its middle's atoms, whose slope is the field. In a polar (001) fluorite that line is fitted with a tail from each face, which falls to 31% a plane, so its field is the one that the middle would have without the faces' distortions. r²SCAN+rVV10's edges are those of a crystal that repeats the film's middle, on a Γ-centred mesh and without spin–orbit coupling. Each other method's edges are those, moved by its difference from r²SCAN+rVV10 in the bulk. r²SCAN+rVV10, PBEsol, LDA and RPBE, whose gaps are too small, are each self-consistent in the whole stack, as is TASK, whose gap is wider. The values with HSE06's edges keep r²SCAN+rVV10's potential and Fermi level in the stack. HSE06's shift of the bulk's edges is calculated with the PAW file Pb_d, and everything else with Pb_d_GW. The polarisation is the Berry phase of the crystal that repeats the middle, and the displacement field adds the electrons' response to the film's field, by PBEsol's optical permittivity. A layer's offset is null where it lacks a fifth or more of the bulk's anions. A contact is a pair within 1.2 times the sum of its covalent radii, and isn't a bond where anions lie between two metals.", "known_errors": "These ideal interfaces miss our marks against measured ones, which are rough, oxidised and full of defects. Our 52 barriers with HSE06's edges are a mean of 0.6 eV (28%) off, counting three that we couldn't calculate as wholly wrong, and their changes between electrodes 0.47 eV (94%), with 71% of signs right. In GaN the Fermi level always came out too near the valence band, by up to 1.2 eV. In our own tests, HSE06 in the whole stack differed from its edges alone by a mean of 0.15 eV, and by up to 0.7 (25%). An electrode twice as thick moved two stacks' barriers by up to 0.07 eV (3%), and Quantum ESPRESSO matched VASP's PBEsol barriers to a mean of 0.01 eV (under 1%). The barriers' changes on switching also miss our mark. Eight are a mean of 0.7 eV (130%) from measured ones, which is worse than guessing no change. SrRuO₃'s screening length on BaTiO₃ is 2.1 and 3.4 times two measured ones. An electrode twice as thick moved two stacks' changes by 0.05 eV (14 and 10%). Faces of nearly the same energy can have very different barriers, and the search can miss a lower one. Between HfO₂, Hf₀.₅Zr₀.₅O₂ and ZrO₂ on one electrode, beyond the usual shift between those films, 30% of the barriers differed by over 0.25 eV (14% of their mean), and the worst by 2.5 eV, which can reverse the change on switching. So such a difference may come from the face that was found, and not from the film or electrode.", "numerical_checks": "The relaxation took 11 DFT points, and left a largest force of 0.010 eV/Å. A single point with spin kept some moments, but changed the energy by under 0.005 eV a cell, which is too little to tell whether the stack is magnetic. A finer k-mesh moves PBEsol's barriers by up to 0.076 eV (4.5% of its gap), and the voltage across the film from -0.842 to -0.791 V (by 6%).", "doubts": ["Some of these results are doubtful; see the notes after them."], "the_film's_bulk": {"lattice": "stress-free", "atoms_in_its_cell": 5, "that_cell's_r²SCAN+rVV10_edges_A": [3.879, 3.879, 4.179], "angles_deg": [90.0, 90.0, 90.0], "gaps_eV": {"r²SCAN+rVV10": 2.04, "PBEsol": 1.7, "LDA": 1.64, "RPBE": 1.78, "TASK": 2.55, "HSE06": 2.94}, "the_polar_phase's_r²SCAN+rVV10_polarisation_across_the_film_uC_per_cm2": 91.8, "its_PBEsol_optical_permittivity": 6.77}, "the_electrodes": {"crystal": "fcc Rh", "face": "Rh(001)", "r²SCAN+rVV10_bulk_a_b_c_A": [3.795, 3.795, 3.795], "principal_strains_to_fit_the_film_percent": [2.2, 2.2], "atomic_planes": 5, "atoms_in_its_first_plane": {"Rh": 2}}, "on_switching": {"about": "The downward state is the upward one inverted. Each electrode keeps one registry in both polarities, but its bonding can change. The effective screening length is ε₀ times the barrier's change over the displacement field's, and is negative where that bonding outweighs the imperfect screening.", "either_electrode": {"electron_barrier_with_the_polarisation_pointing_away_less_towards_it_eV": {"the_methods_agree_in_sign": "yes", "PBEsol_on_a_finer_k-mesh": 0.79}}}, "polarised_upwards": {"outcome": "It stays polar, with 80% of the bulk's polarisation across its middle.", "between_the_outermost_cation_planes_A": 32.55, "barriers_at_the_bottom_and_top_eV": {"HSE06's edges on r²SCAN+rVV10's line-up": {"for_electrons": [1.21], "for_holes": [1.67]}, "r²SCAN+rVV10": {"for_electrons": [0.69, -0.36], "for_holes": [1.3, 2.34]}, "PBEsol": {"for_electrons": [0.51, -0.33], "for_holes": [1.13, 1.98]}, "LDA": {"for_electrons": [0.47, -0.33], "for_holes": [1.12, 1.92]}, "RPBE": {"for_electrons": [0.55, -0.34], "for_holes": [1.17, 2.06]}, "TASK": {"for_electrons": [0.86, -0.38], "for_holes": [1.64, 2.88]}, "PBEsol_on_a_finer_k-mesh": {"for_electrons": [0.53, -0.26], "for_holes": [1.11, 1.9]}}, "r²SCAN+rVV10_in_the_middle": {"upward_polarisation_of_its_structure_at_no_field_uC_per_cm2": 73.2, "upward_displacement_field_uC_per_cm2": 71.3, "strain_across_the_film_percent": -2.3}, "r²SCAN+rVV10_cation_planes_from_the_bottom": {"height_A": [0.0, 2.14, 4.09, 6.23, 8.18, 10.32, 12.26, 14.41, 16.34, 18.49, 20.43, 22.58, 24.51, 26.65, 28.57, 30.67, 32.55], "cations'_offset_above_their_layer's_anions_A": [0.25, 0.33, 0.27, 0.34, 0.27, 0.34, 0.27, 0.34, 0.27, 0.34, 0.27, 0.34, 0.26, 0.33, 0.25, 0.27, 0.23], "that_offset_in_the_bulk_A": [0.34, 0.47, 0.34, 0.47, 0.34, 0.47, 0.34, 0.47, 0.34, 0.47, 0.34, 0.47, 0.34, 0.47, 0.34, 0.47, 0.34], "states_at_the_Fermi_level_per_eV_and_cation": [0.077, 0.0072, 0.0023, 0.00029, 9.6e-05, 1.8e-05, 1.5e-05, 3.4e-05, 0.00055, 0.00029, 0.022, 0.0016, 0.19, 0.0044, 0.43, 0.03, 0.12], "cations'_mean_Bader_charge_e": [2.2, 1.44, 2.3, 1.43, 2.3, 1.43, 2.3, 1.43, 2.3, 1.43, 2.3, 1.43, 2.3, 1.43, 2.29, 1.42, 2.02]}, "r²SCAN+rVV10_interfaces": {"bottom": {"outermost_cations_to_the_electrode's_first_plane_A": 2.27, "that_plane's_buckling_A": 0.0, "outermost_non-metals'_heights_beyond_those_cations_A": {"O": [0.25, 0.25]}, "contacts_from_the_film_to_the_electrode": [{"pair": "O–Rh", "per_nm2": 13.3, "shortest_and_mean_A": [2.03, 2.03]}, {"pair": "Ti–Rh", "per_nm2": 26.6, "shortest_and_mean_A": [2.99, 2.99]}], "Bader_charge_of_the_electrode's_nearer_half_e_per_nm2": 1.75, "outermost_non-metals'_mean_Bader_charges_e": {"O": -1.12}, "search": "Of 4 structures relaxed on PET-MAD, no other was distinct and low enough to try in DFT."}, "top": {"outermost_cations_to_the_electrode's_first_plane_A": 1.89, "that_plane's_buckling_A": 0.0, "outermost_non-metals'_heights_beyond_those_cations_A": {"O": [-0.23, -0.23]}, "contacts_from_the_film_to_the_electrode": [{"pair": "O–Rh", "per_nm2": 13.3, "shortest_and_mean_A": [2.11, 2.11]}, {"pair": "Ti–Rh", "per_nm2": 26.6, "shortest_and_mean_A": [2.71, 2.71]}], "Bader_charge_of_the_electrode's_nearer_half_e_per_nm2": -0.41, "outermost_non-metals'_mean_Bader_charges_e": {"O": -1.18}, "search": "Of 4 structures relaxed on PET-MAD, no other was distinct and low enough to try in DFT."}}, "r²SCAN+rVV10_structure": {"formula": "Ti9O26Pb8Rh10", "cell_A": [[3.879, 0.0, 0.0], [0.0, 3.879, 0.0], [0.0, 0.0, 44.132]], "atoms_x_y_z_A": "Rh 1.94 1.94 -4.12; Rh 0.00 0.00 -4.06; Rh 1.94 0.00 -2.27; Rh 0.00 1.94 -2.27; O 1.94 0.00 -0.25; O 0.00 1.94 -0.25; Ti 1.94 1.94 0.00; O 1.94 1.94 1.81; Pb 0.00 0.00 2.14; O 1.94 0.00 3.82; O 0.00 1.94 3.82; Ti 1.94 1.94 4.09; O 1.94 1.94 5.89; Pb 0.00 0.00 6.23; O 1.94 0.00 7.91; O 0.00 1.94 7.91; Ti 1.94 1.94 8.18; O 1.94 1.94 9.98; Pb 0.00 0.00 10.32; O 1.94 0.00 12.00; O 0.00 1.94 12.00; Ti 1.94 1.94 12.26; O 1.94 1.94 14.07; Pb 0.00 0.00 14.41; O 1.94 0.00 16.08; O 0.00 1.94 16.08; Ti 1.94 1.94 16.34; O 1.94 1.94 18.15; Pb 0.00 0.00 18.49; O 1.94 0.00 20.16; O 0.00 1.94 20.16; Ti 1.94 1.94 20.43; O 1.94 1.94 22.24; Pb 0.00 0.00 22.58; O 1.94 0.00 24.25; O 0.00 1.94 24.25; Ti 1.94 1.94 24.51; O 1.94 1.94 26.32; Pb 0.00 0.00 26.65; O 1.94 0.00 28.32; O 0.00 1.94 28.32; Ti 1.94 1.94 28.57; O 1.94 1.94 30.39; Pb 0.00 0.00 30.67; O 1.94 0.00 32.32; O 0.00 1.94 32.32; Ti 1.94 1.94 32.55; Rh 1.94 0.00 34.44; Rh 0.00 1.94 34.44; Rh 0.00 0.00 36.28; Rh 1.94 1.94 36.34; Rh 1.94 0.00 38.16; Rh 0.00 1.94 38.16"}}, "notes_on_the_results": {"doubts": ["In this stack, in r²SCAN+rVV10 a band edge at a face is past the Fermi level, so carriers have spilled into the film. "]}, "run_times": ["r²SCAN+rVV10 relaxation of the film's bulk crystal in VASP (5 atoms): 538 s on 32 vCPUs (AMD EPYC).", "r²SCAN+rVV10, PBEsol, LDA, RPBE, TASK band edges of the film's bulk crystal in VASP (5 atoms): 48 s on 32 vCPUs (AMD EPYC).", "r²SCAN+rVV10, HSE06 band edges of the film's bulk crystal in VASP (5 atoms): 689 s on 32 vCPUs (AMD EPYC).", "r²SCAN+rVV10 Berry phases and PBEsol optical permittivity of the film's bulk crystal in VASP (5 atoms): 880 s on 32 vCPUs (AMD EPYC).", "r²SCAN+rVV10 relaxation of an electrode's bulk crystal in VASP (4 atoms): 387 s on 16 vCPUs (AMD EPYC).", "search for an interface's structure with the learned potential PET-MAD, 2 runs (28 atoms): 32 to 33 s each on 8 vCPUs (AMD EPYC).", "first relaxation of a capacitor with the learned potential PET-MAD (53 atoms): 12 s on 8 vCPUs (Intel Xeon).", "r²SCAN+rVV10 relaxation of a capacitor in VASP, with steps from PET-MAD, 2 runs (53 atoms): 896 to 1,840 s each on 32 vCPUs (AMD EPYC, Intel Xeon).", "r²SCAN+rVV10 single point of a capacitor in VASP, with Bader charges by critic2, 2 runs (53 atoms): 341 to 390 s each on 32 vCPUs (AMD EPYC, Intel Xeon).", "PBEsol, LDA, RPBE single points of a capacitor in VASP (53 atoms): 404 s on 32 vCPUs (AMD EPYC).", "PBEsol single point of a capacitor in VASP (53 atoms): 446 s on 32 vCPUs (AMD EPYC).", "r²SCAN+rVV10 single point of a capacitor with spin in VASP (53 atoms): 933 s on 32 vCPUs (Intel Xeon).", "TASK single point of a capacitor in VASP (53 atoms): 304 s on 32 vCPUs (Intel Xeon).", "r²SCAN+rVV10 band edges and Berry phase of a crystal that repeats the film's middle in VASP (5 atoms): 136 s on 32 vCPUs (AMD EPYC)."]}